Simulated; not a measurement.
{"formula": "PdRhIrS4", "space_group": "Imma", "property": "optical response and colour of a metal", "method": {"name": "r²SCAN", "program": "dft", "known_error": "In our tests on 21 metals, its reflectance near 633 nm missed the measured one by 4 percentage points in the median, but by 19 to 28 in copper, TiN and AuAl₂, and in an earlier test by 38 in VN."}, "notes": ["The spectrum is that of independent particles, without local fields or spin–orbit coupling. The free electrons' damping isn't calculated, but taken as 0.1 eV. The transitions between bands are smeared by 0.1 eV, and their lifetimes, which would smooth peaks and dips, are left out.", "A reflectance is a flat surface's at normal incidence, and the colour is that of its mirror reflection in daylight. They and ε are means over polarisations. The film is free-standing and has that mean ε, and the sunlight is AM1.5G. The sphere is far smaller than the wavelength, and a value for a range is a mean over photon energy.", "The lowest plasmon is taken as the first energy at which ε₁ rises through zero with an ε₂ under 2, or under 5 if that zero is sharp. The strongest peak of energy loss can lie far higher. Over 8 eV ε₁ often grazes zero, so the plasmon can be many eV wide, and another zero could have counted. Its energy hasn't been tested against measurement."], "structure": {"cell": {"a": 7.059, "b": 7.098, "c": 9.757}, "sites": [["Pd", "4e", 0, 0.25, 0.627], ["Rh", "4c", 0.25, 0.25, 0.25], ["Ir", "4a", 0, 0, 0], ["S", "8h", 0, 0.0268, 0.2415], ["S", "8i", 0.2216, 0.25, 0.0071]], "relaxed_in": "r²SCAN", "starting_structure": "a calculated one from the Alexandria database"}, "values": {"unscreened_plasma_energy_of_free_electrons_eV": 2.48, "least_unscreened_plasma_energy_over_polarisations_eV": 2.35, "polarisation_of_plasmon_and_onset": "along a", "lowest_plasmon_eV": 21.7, "interband_onset_eV": null, "reflectance_percent": {"450 nm": 45, "550 nm": 40, "633 nm": 41, "650 nm": 40}, "permittivity_at_633_nm": {"ε1": 10, "ε2": 13}, "interband_ε2": {"0.5 eV": 52, "0.75 eV": 16, "1 eV": 6.0, "1.25 eV": 5.5, "1.5 eV": 6.8, "2 eV": 13, "3 eV": 14, "5 eV": 6.2}, "colour_CIELAB": {"L*": 70, "a*": 2, "b*": -4, "C*": 5}, "sunlight_absorbed_by_an_opaque_piece_percent": 57, "daylight_through_a_10_nm_film_percent": 33, "width_of_hyperbolic_range_eV": 0.0, "absorption_of_a_small_sphere_in_water_um2_per_um3": {"400 to 700 nm": 13, "700 to 1350 nm": 8.8}, "mean_interband_ε2_from_800_to_2500_nm": 13}, "ground_state": {"method": "r²SCAN", "program": "dft", "energy_above_hull_meV_per_atom": 49, "magnetic_order": "none"}, "notes_on_the_results": {"notes": ["The free electrons' plasma energy is 2.48 eV (2.7 along a, 2.4 along b and 2.3 along c). The plasmon is given for light polarised along a, where the crystal conducts best. That polarisation's ε₁ first rises through zero at 1.08 eV, but with an ε₂ of 5.1 that is too damped to count as a plasmon. The lowest zero that is sharp, or has little loss, is the plasmon at 21.70 eV. By axis, the lowest plasmons are: none under 8 eV (a zero at 1.08 eV is too damped) along a, 5.51 eV (a zero at 1.06 eV is too damped) along b and none under 8 eV (a zero at 1.21 eV is too damped) along c.", "Up to 8 eV, the mean ε₂ of the transitions between bands has local peaks of 15 at 2.8 eV and 7.8 at 6.6 eV. For light polarised along a, the ε₂ of the transitions between bands is already over 1 at 0.3 eV, the lowest energy that is looked at, so no onset is given. A clear window, in which it stays under 1 just above the plasmon, is looked for only where the plasmon lies under 5 eV.", "At 633 nm, depending on the polarisation, it reflects 42% along a, 40% along b and 39% along c, a contrast of 3 points.", "Between 0.5 and 5 eV, a small sphere of it in water absorbs with its most prominent peak at 1.02 eV, where its cross-section for each volume is 16 μm² per μm³ and ε is −2.4 + 5.1i for the polarisation that absorbs most. By 5 eV that cross-section has risen further, to 65. The sphere's plasmon needs ε₁ near −3.5 and a small ε₂.", "From 6.78 eV to 7.22 eV, ε₁ is negative for one polarisation and positive for another, and that is the widest of several such stretches. But to count as hyperbolic it has to be larger in size than ε₂ in both, and no such range is 0.05 eV wide. Within that stretch it comes nearest at 7.00 eV, where ε is 0.86 + 6.2i along a, −0.62 + 6.2i along b and 1.1 + 5.8i along c."]}, "run_times": {"this_property": ["r²SCAN single point with independent-particle optics (14 atoms, 288 k-points, 144-point k-mesh for the optics, 180 bands, k·p interpolation between the k-points): 2.4 min on 4 vCPUs (AMD EPYC)."]}}